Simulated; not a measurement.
{"formula": "Ba2Pd6InBi", "space_group": "C2/m", "property": "orbital make-up of the electronic states", "method": {"name": "r²SCAN, with Löwdin's projections of the states", "program": "our DFT code", "known_error": "In our tests on 61 crystals, our DFT code and VASP agreed within 0.05 eV on a centre and 1 point on a share nine times in ten, but another choice of orbitals often changes a share by 10 to 60% of itself, and typically moves a centre by 0.1 eV, or by 0.3 for an early metal's d and 0.7 for a metal's p."}, "notes": ["Our DFT code projects the states on free atoms' orbitals, made orthogonal by Löwdin's method, and our own script averages over energy, so counts and shares are approximate.", "A shell's centre is the mean energy of the middle 80% of its filled states, over all its element's atoms, and its marks are the means around their 10% and 90% points. Its count includes its share of the bonds, so a formally empty shell has one too.", "Energies are from the Fermi level, and states are counted down to −12 eV, or −17 for Ba 5p, In 5s, In 5p, Bi 6s and Bi 6p. A shell may have gaps between its marks, so its centre is a mean and needn't be a level. Weight in a distant band can pull a mark far out, and the centre too.", "Densities of states are of both spins, and are converged to about 5%, except beside narrow peaks and in dips. Those at the Fermi level are averaged over about 0.1 eV, so beside a steep edge they take in its tail.", "The rest of the states lies in shells that aren't named, such as most elements' outer s, or in no orbital, as between the atoms. Most metals' empty p shells aren't projected on, so their neighbours' counts and shares take in part of that weight.", "The empty d shell of Ba is projected on for the shares, and not for the counts.", "The d shell of Ba is wide enough to take in part of the neighbours' states, so its weight at the Fermi level can be too high.", "These states are calculated without spin–orbit coupling, which would split Ba 5p, Bi 6p and In 5p."], "structure": {"cell": {"a": 13.02, "b": 5.723, "c": 9.044, "beta": 133.28}, "sites": [["Ba", "4i", 0.2537, 0, 0.7123], ["Pd", "4i", 0.2468, 0, 0.0958], ["Pd", "8j", 0.0231, 0.2437, 0.7729], ["In", "2a", 0, 0, 0], ["Bi", "2d", 0, 0.5, 0.5]], "relaxed_in": "r²SCAN", "starting_structure": "a calculated one from the Alexandria database"}, "values": {"filled_shells": {"Ba 5p": {"electrons_per_atom": 6.0, "centre_eV": -13.7, "lower_mark_eV": -13.8, "upper_mark_eV": -13.5}, "Pd 4d": {"electrons_per_atom": 9.5, "centre_eV": -2.61, "lower_mark_eV": -4.0, "upper_mark_eV": -1.4}, "In 5s": {"electrons_per_atom": 1.3, "centre_eV": -6.01, "lower_mark_eV": -6.9, "upper_mark_eV": -2.2}, "In 5p": {"electrons_per_atom": 2.2, "centre_eV": -2.48, "lower_mark_eV": -5.1, "upper_mark_eV": -0.5}, "Bi 6s": {"electrons_per_atom": 1.7, "centre_eV": -11.55, "lower_mark_eV": -11.8, "upper_mark_eV": -7.3}, "Bi 6p": {"electrons_per_atom": 3.7, "centre_eV": -3.08, "lower_mark_eV": -5.3, "upper_mark_eV": -0.4}}, "states_at_the_fermi_level_per_eV_per_atom": 0.48, "mean_states_per_eV_per_atom_in_ranges_from_the_fermi_level": {"−1.5 to 0 eV": 0.67, "−0.3 to 0 eV": 0.45, "0 to 0.3 eV": 0.43, "0 to 1.5 eV": 0.43}, "shares_at_the_fermi_level_percent": {"Pd 4d": 41, "Bi 6p": 21, "In 5p": 11, "Ba 5d": 10, "Bi 6s": 1, "the rest": 15}, "states_at_the_fermi_level_per_eV_per_atom_of_its_element": {"Ba 5d": 0.25, "Pd 4d": 0.33, "In 5s": 0.021, "In 5p": 0.52, "Bi 6s": 0.054, "Bi 6p": 0.99}}, "ground_state": {"method": "r²SCAN", "program": "our DFT code", "energy_above_hull_meV_per_atom": 93, "magnetic_order": "none"}, "notes_on_the_results": {"notes": ["Within 1.5 eV of the Fermi level the density of states, per eV and atom and averaged over about 0.1 eV, is highest (1.55) at the lower end of that range. Within 1.5 eV of the Fermi level it is lowest (0.26) at −0.40 eV."]}, "run_times": {"this_property": ["Our DFT code, r²SCAN single point with density of states, 2 runs (10 atoms, 7×7×7 k-mesh, 14×14×14 k-mesh for the density of states): 2.6 to 3.1 min each on 16 vCPUs (Intel Xeon).", "Of these, the runs added for the analysis of the shells (methods run: r²SCAN) used 49 vCPU-minutes.", "Of these, the runs added for the analysis of the Fermi level (methods run: r²SCAN) used 41 vCPU-minutes.", "A calculation may also rest on runs that weren't added for it."]}}